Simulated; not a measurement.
{"material": "amorphous SiO₂/largely crystalline HfO₂ with an oxide layer of 75% Ac and 25% Eu", "family": "dipole layers between amorphous silica and largely crystalline hafnia", "design": {"dopant": "Eu", "codopant": "Ac", "share": 75}, "added_cations_1e14_per_cm2": {"Ac": 5.44, "Eu": 1.81}, "method": "Learned potentials made this structure. NEP89 quenched the two films, and PET-MAD relaxed them, and then, with every mass set to 25 u, melted the middle of the stack at 5000 K, held it at 3200 K for 4.5 ps, cooled it to 1400 K in 9 ps and then to 100 K, and relaxed it. r²SCAN in VASP at 420 eV (PAW, Γ point, dipole correction) then relaxed it for up to 12 steps, towards 0.12 eV/Å. Atoms tagged 0 stayed where the potentials put them, and those tagged 2 moved as one body. A threshold shift is the vacuum step of a blank, which is the same stack with a layer of HfO₂, less this stack's. The learned potential is poor for open 4f shells, so it melted Y in place of Eu, and only the DFT relaxation tells the two apart. There Eu is trivalent, with its 4f electrons held in the core, so their levels are left out of the gap. Our DFT code has no PAW file of Eu, Gd or Yb with 4f in the core, so VASP calculated these cells. The undoped ones are our DFT code's.", "check_against_measurements": "This method missed its check: for six elements, differences between mean shifts were 0.32 V off, where 0.25 was allowed and predicting no change gives 0.44. That supports a large change's direction, and not its size. The other quantities are unchecked. No measured shift was compared for Ac. No measured shift was compared for Eu.", "limits": "There is no silicon channel, gate metal or fixed charge, and the layer was put at the interface by hand. The potentials have no explicit long-range electrostatics. PET-MAD's energies favour large dipoles more than r²SCAN's do, so it probably exaggerates differences between layers. The slab's free faces can set its gap. The melt's height is fixed by an assumed volume for each oxide, which the added thickness mostly repeats.", "note": "This is one small glass. Its step scatters from glass to glass by 0.6 to 1.2 V, depending on the layer, so only the mean of many is a prediction. A state's shares are of its weight inside VASP's PAW spheres, and another division would give other shares.", "zero_of_the_shifts": "The blank only adds HfO₂ to HfO₂, which should shift nothing, yet its vacuum step lies 0.26 ± 0.05 V from that of the stack with no layer, for an unknown cause. So the zero of these shifts is unsure by about that much, and those from the blank were mostly more negative than the measured ones.", "threshold_shift_of_all_cells_V": {"mean": -0.591, "standard_error": 0.068, "cells": 127, "mean_from_the_stack_with_no_layer": -0.326}, "r2SCAN": {"vacuum_step_hafnia_less_silica_eV": 1.252, "slab_gap_eV": 2.882, "highest_filled_state_shares": {"O": 0.94, "Si": 0.0, "Hf": 0.06, "Ac": 0.0, "Eu": 0.0}, "lowest_empty_state_shares": {"O": 0.59, "Si": 0.38, "Hf": 0.0, "Ac": 0.01, "Eu": 0.03}, "threshold_shift_V": -2.221, "largest_force_left_eV_per_angstrom": 0.208, "dopants": {"Ac": {"effective_coordination_number": 5.77, "oxygen_bond_angstrom": 2.544, "share_of_its_oxygens_on_Si": 0.29, "share_of_its_oxygens_on_Hf": 0.85}, "Eu": {"effective_coordination_number": 4.49, "oxygen_bond_angstrom": 2.205, "share_of_its_oxygens_on_Si": 0.67, "share_of_its_oxygens_on_Hf": 0.33}}, "Si_O_Si_bridges": 40, "oxygens_on_one_Si": 15, "O_O_bonds": 0}, "structure_from_the_learned_potentials": {"cell_angstrom": [10.5, 10.5, 30.0], "elements": "O O O Si O O Si O O Si Si Si O O Si Si O Si O Si O Si Si Si O O Si O Si O O O Si Si O O Si O O Si O O Si O O O O O O O O O O Si O Si Si O O Si O O O O O O O O Si O O O O Hf Hf O O O O O O O O Hf Hf O O Hf O O O Hf O O O O Hf Hf O O O O Hf O Hf O O O Hf O Hf Hf O O O O O Hf Hf Hf O O O Hf Hf O O Hf O Hf O O O Hf O Hf O O O O Hf O Hf O Ac O O Eu O Ac O O O Ac Eu Ac O O O Ac O O O Ac", "tags": "01101111001111000100001000001101110101111011110100001100111001111000101021211221222121121211111111222211122221221211122112212211122222112112221111111111111111111111", "positions_angstrom": [[9.99, 1.163, 5.539], [4.044, 2.217, 12.695], [1.988, 6.926, 12.26], [6.334, 0.602, 7.329], [10.264, 8.286, 9.478], [7.331, 6.204, 12.883], [0.76, 3.012, 13.75], [9.002, 9.034, 14.169], [8.33, 4.993, 8.031], [7.31, 4.896, 9.296], [10.488, 1.728, 9.455], [3.786, 7.907, 9.637], [8.25, 9.442, 10.819], [0.179, 2.931, 10.516], [10.016, 8.405, 7.92], [2.273, 7.023, 7.149], [2.165, 5.665, 6.251], [8.274, 6.208, 11.6], [5.89, 4.426, 8.615], [10.462, 2.546, 6.328], [2.137, 4.033, 8.32], [7.879, 7.685, 6.106], [4.073, 5.632, 14.897], [8.198, 4.75, 6.415], [9.816, 9.944, 7.419], [5.176, 10.099, 6.777], [4.969, 8.501, 6.999], [7.59, 0.715, 6.31], [2.926, 1.142, 13.099], [7.55, 6.301, 10.141], [8.616, 7.689, 7.543], [2.863, 10.484, 11.924], [0.175, 4.312, 11.317], [9.685, 8.723, 10.913], [2.608, 6.528, 8.674], [7.423, 3.782, 10.428], [9.007, 10.452, 6.094], [1.124, 4.203, 12.635], [3.226, 4.948, 10.732], [7.69, 0.325, 10.128], [0.485, 9.448, 11.575], [3.49, 7.952, 6.554], [3.31, 6.161, 11.92], [9.382, 7.407, 11.793], [9.062, 1.11, 9.807], [6.623, 0.958, 11.095], [8.546, 9.016, 5.342], [9.271, 4.916, 11.85], [6.987, 0.029, 8.694], [0.841, 7.789, 7.198], [8.214, 6.169, 5.572], [1.482, 3.083, 5.967], [4.286, 7.186, 10.967], [8.764, 9.725, 15.609], [6.249, 7.796, 6.261], [5.566, 3.624, 7.216], [2.164, 5.102, 9.521], [4.08, 5.605, 13.226], [1.225, 0.688, 9.771], [2.477, 4.132, 6.736], [10.492, 2.224, 7.911], [5.296, 6.595, 15.344], [7.432, 8.958, 16.226], [2.658, 9.018, 9.819], [2.657, 6.082, 15.649], [5.664, 2.043, 7.529], [4.088, 3.887, 6.588], [4.992, 8.235, 8.588], [1.793, 10.064, 10.797], [6.736, 4.058, 6.168], [0.73, 5.357, 10.179], [9.41, 3.754, 5.985], [3.62, 0.454, 22.644], [8.822, 0.259, 20.413], [2.207, 5.711, 23.129], [6.798, 7.583, 18.719], [4.664, 8.875, 20.31], [8.828, 2.212, 24.609], [8.83, 9.208, 24.61], [2.132, 9.035, 20.999], [1.092, 0.461, 22.844], [6.343, 3.962, 22.844], [0.77, 9.212, 24.656], [9.426, 4.776, 17.175], [10.124, 0.46, 24.236], [0.906, 4.712, 17.749], [1.718, 8.722, 15.427], [2.208, 9.211, 23.129], [7.918, 3.808, 16.092], [8.829, 5.712, 24.611], [5.976, 0.055, 14.052], [3.824, 4.228, 20.477], [7.816, 2.009, 20.991], [7.624, 3.923, 18.44], [3.648, 4.432, 18.432], [4.807, 6.138, 20.372], [3.158, 7.436, 20.164], [5.308, 1.735, 14.672], [8.871, 7.455, 22.652], [3.578, 9.208, 24.602], [8.872, 0.456, 22.653], [0.769, 2.212, 24.657], [2.38, 7.944, 17.215], [1.492, 7.382, 18.874], [2.479, 3.974, 16.825], [6.344, 0.463, 22.844], [3.618, 3.958, 22.646], [1.09, 3.961, 22.841], [4.871, 7.461, 24.231], [2.488, 9.842, 17.803], [7.46, 9.212, 23.137], [2.206, 2.212, 23.129], [7.419, 9.248, 21.074], [6.017, 2.211, 24.657], [9.792, 4.231, 19.953], [9.7, 5.592, 15.334], [2.395, 2.682, 20.584], [4.871, 0.46, 24.229], [10.124, 3.96, 24.235], [0.605, 2.89, 19.235], [2.25, 5.73, 20.978], [1.093, 7.46, 22.843], [6.344, 7.462, 22.846], [7.861, 1.978, 17.187], [4.871, 3.96, 24.23], [6.018, 5.71, 24.658], [5.992, 1.82, 16.503], [6.217, 7.684, 20.592], [9.14, 6.585, 18.051], [7.458, 2.212, 23.136], [3.576, 2.209, 24.6], [3.578, 5.712, 24.601], [0.771, 5.71, 24.656], [10.123, 7.46, 24.235], [4.273, 4.151, 15.577], [8.48, 8.518, 18.093], [3.62, 7.456, 22.644], [5.624, 3.562, 20.208], [7.526, 5.871, 20.991], [8.868, 3.959, 22.653], [7.459, 5.712, 23.138], [6.018, 9.213, 24.657], [7.669, 3.901, 20.407], [8.03, 0.352, 18.54], [6.504, 8.37, 14.039], [6.453, 3.019, 13.568], [1.372, 1.613, 13.15], [5.836, 2.814, 11.545], [9.545, 8.903, 19.707], [5.694, 5.536, 17.741], [0.089, 1.138, 19.949], [9.84, 2.639, 17.606], [3.332, 0.815, 14.647], [0.487, 7.28, 14.145], [8.187, 4.289, 14.068], [1.196, 0.581, 16.188], [1.476, 3.218, 15.178], [3.988, 7.331, 18.115], [9.697, 2.857, 13.775], [10.24, 6.661, 20.449], [8.743, 0.83, 15.72], [9.889, 9.236, 16.708], [2.102, 2.228, 17.786], [3.152, 0.346, 19.918]]}, "structure_after_r2SCAN": {"cell_angstrom": [10.5, 10.5, 30.0], "elements": "O O O Si O O Si O O Si Si Si O O Si Si O Si O Si O Si Si Si O O Si O Si O O O Si Si O O Si O O Si O O Si O O O O O O O O O O Si O Si Si O O Si O O O O O O O O Si O O O O Hf Hf O O O O O O O O Hf Hf O O Hf O O O Hf O O O O Hf Hf O O O O Hf O Hf O O O Hf O Hf Hf O O O O O Hf Hf Hf O O O Hf Hf O O Hf O Hf O O O Hf O Hf O O O O Hf O Hf O Ac O O Eu O Ac O O O Ac Eu Ac O O O Ac O O O Ac", "tags": "01101111001111000100001000001101110101111011110100001100111001111000101021211221222121121211111111222211122221221211122112212211122222112112221111111111111111111111", "positions_angstrom": [[9.99, 1.163, 5.539], [3.914, 2.232, 12.6], [1.985, 6.905, 12.212], [6.334, 0.602, 7.329], [10.262, 8.326, 9.471], [7.255, 6.244, 12.788], [0.677, 2.935, 13.664], [8.833, 8.915, 13.968], [8.33, 4.993, 8.031], [7.31, 4.896, 9.296], [10.48, 1.738, 9.466], [3.791, 7.928, 9.654], [8.233, 9.469, 10.797], [0.153, 2.975, 10.466], [10.016, 8.405, 7.92], [2.273, 7.023, 7.149], [2.165, 5.665, 6.251], [8.246, 6.25, 11.552], [5.89, 4.426, 8.615], [10.462, 2.546, 6.328], [2.137, 4.033, 8.32], [7.879, 7.685, 6.106], [4.117, 5.405, 14.826], [8.198, 4.75, 6.415], [9.816, 9.944, 7.419], [5.176, 10.099, 6.777], [4.969, 8.501, 6.999], [7.59, 0.715, 6.31], [2.873, 1.119, 13.064], [7.521, 6.324, 10.086], [8.616, 7.689, 7.543], [2.877, 10.421, 11.916], [0.151, 4.33, 11.316], [9.666, 8.757, 10.914], [2.608, 6.528, 8.674], [7.466, 3.781, 10.404], [9.007, 10.452, 6.094], [1.12, 4.176, 12.61], [3.25, 4.919, 10.696], [7.671, 0.357, 10.138], [0.465, 9.481, 11.558], [3.49, 7.952, 6.554], [3.3, 6.123, 11.902], [9.38, 7.413, 11.73], [9.052, 1.118, 9.781], [6.565, 1.008, 11.034], [8.546, 9.016, 5.342], [9.263, 4.979, 11.807], [6.987, 0.029, 8.694], [0.841, 7.789, 7.198], [8.214, 6.169, 5.572], [1.482, 3.083, 5.967], [4.283, 7.174, 10.961], [8.711, 9.596, 15.424], [6.249, 7.796, 6.261], [5.566, 3.624, 7.216], [2.159, 5.101, 9.524], [4.11, 5.523, 13.152], [1.232, 0.715, 9.771], [2.477, 4.132, 6.736], [10.492, 2.224, 7.911], [5.407, 6.264, 15.29], [7.386, 8.9, 16.12], [2.651, 9.029, 9.783], [2.741, 5.905, 15.596], [5.664, 2.043, 7.529], [4.088, 3.887, 6.588], [4.992, 8.235, 8.588], [1.787, 10.065, 10.791], [6.736, 4.058, 6.168], [0.73, 5.375, 10.168], [9.41, 3.754, 5.985], [3.688, 0.349, 22.476], [8.845, 0.136, 20.259], [2.275, 5.605, 22.96], [6.839, 7.508, 18.591], [4.746, 8.75, 20.187], [8.896, 2.107, 24.44], [8.898, 9.103, 24.441], [2.215, 8.932, 20.842], [1.16, 0.356, 22.675], [6.411, 3.857, 22.676], [0.838, 9.106, 24.487], [9.442, 4.61, 17.116], [10.192, 0.355, 24.067], [0.904, 4.577, 17.655], [1.858, 8.613, 15.3], [2.276, 9.105, 22.961], [7.999, 3.607, 15.992], [8.897, 5.607, 24.442], [5.841, 0.067, 13.968], [3.854, 4.146, 20.336], [7.824, 1.888, 20.836], [7.702, 3.794, 18.318], [3.622, 4.352, 18.306], [4.861, 6.043, 20.232], [3.227, 7.353, 20.023], [5.232, 1.738, 14.676], [8.939, 7.35, 22.483], [3.646, 9.103, 24.434], [8.94, 0.351, 22.484], [0.838, 2.106, 24.488], [2.482, 7.837, 17.094], [1.578, 7.251, 18.722], [2.46, 3.849, 16.736], [6.412, 0.358, 22.675], [3.687, 3.853, 22.477], [1.159, 3.855, 22.672], [4.94, 7.355, 24.062], [2.542, 9.711, 17.724], [7.528, 9.107, 22.968], [2.274, 2.107, 22.96], [7.468, 9.145, 20.924], [6.086, 2.106, 24.489], [9.824, 4.102, 19.805], [9.687, 5.488, 15.284], [2.439, 2.582, 20.472], [4.939, 0.355, 24.061], [10.192, 3.855, 24.066], [0.654, 2.745, 19.143], [2.324, 5.629, 20.829], [1.161, 7.355, 22.674], [6.413, 7.357, 22.677], [7.919, 1.824, 17.07], [4.94, 3.855, 24.061], [6.086, 5.605, 24.489], [6.018, 1.701, 16.453], [6.282, 7.566, 20.462], [9.13, 6.444, 17.925], [7.526, 2.107, 22.967], [3.645, 2.104, 24.431], [3.646, 5.607, 24.432], [0.839, 5.604, 24.487], [10.192, 7.355, 24.066], [4.191, 3.855, 15.376], [8.504, 8.369, 17.917], [3.689, 7.351, 22.476], [5.675, 3.545, 20.004], [7.574, 5.752, 20.838], [8.937, 3.854, 22.484], [7.527, 5.606, 22.969], [6.086, 9.108, 24.488], [7.742, 3.785, 20.28], [8.05, 0.226, 18.398], [6.293, 8.326, 14.01], [6.348, 2.996, 13.542], [1.305, 1.543, 13.05], [5.718, 2.889, 11.508], [9.57, 8.799, 19.504], [5.762, 5.395, 17.727], [0.089, 1.025, 19.836], [9.873, 2.466, 17.526], [3.268, 0.832, 14.613], [0.411, 7.235, 14.149], [8.127, 4.288, 13.992], [1.17, 0.454, 16.158], [1.332, 3.101, 15.123], [4.082, 7.264, 17.993], [9.616, 2.812, 13.503], [10.315, 6.562, 20.299], [8.799, 0.697, 15.605], [9.883, 8.983, 16.417], [2.132, 2.124, 17.703], [3.334, 0.266, 19.784]]}, "run_times": ["melt and quench of 2 cells with the learned potential PET-MAD, 64 runs (164 atoms): 3,180 to 7,196 s each on 4 vCPUs (AMD EPYC).", "r²SCAN relaxation in VASP, 128 runs (164 atoms): 1,221 to 12,076 s each on 16 vCPUs (AMD EPYC, Intel Xeon).", "HSE06 single point in VASP, 4 runs (164 atoms): 1,514 to 2,201 s each on 16 vCPUs (AMD EPYC)."]}